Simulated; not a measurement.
{"formula": "Ba2Zn4SnGe3", "space_group": "P-4m2", "property": "relaxed structure and formation energy", "method": {"name": "r²SCAN", "program": "dft", "known_error": "On alloys and other crystals with few anions or none in our tests, it missed measured formation enthalpies by 0.05 eV per atom and volumes by 1.5% on average. Its competing phases and elements may have used any of our builds. Put on one zero, their energies agreed within 0.13 meV per atom in nine of ten, but about one magnetic run in fifty ended in another state."}, "notes": ["A learned potential took the relaxation's first steps, and DFT finished it. No distortion of lower symmetry was looked for, except any that an order of spins or orbitals brings, so the crystal may be unstable against one.", "The values with spin–orbit coupling rest on a further run, with no atom moved. All the others leave it out.", "The hull is built from a list of measured and predicted phases of these elements, in the same method. Most of those were relaxed by a learned potential and then loosely by DFT, which in a few left the potential's cell as it was.", "The states at the Fermi level are averaged over about 0.1 eV.", "A label such as Zn1 counts that element's sites, in the structure's order.", "The formation energy is relative to bcc Ba, hcp Zn, grey Sn and diamond Ge.", "Our list of phases has no other structure of this formula, so none was compared.", "r²SCAN puts grey tin, the reference for Sn, about 0.1 eV per atom too far below white tin, the metal (against the real difference in Mehl et al., arXiv:2010.07168). So a metal's formation energy can be about 0.1 eV too high for each Sn atom, as our fit to measured intermetallics also finds, with a wide scatter. That changes its energy above the hull only where elemental Sn is a competing phase."], "structure": {"cell": {"a": 4.559, "c": 10.835}, "sites": [["Ba", "2g", 0, 0.5, 0.2378], ["Zn", "1a", 0, 0, 0], ["Zn", "1b", 0.5, 0.5, 0], ["Zn", "2g", 0, 0.5, 0.6407], ["Sn", "1c", 0.5, 0.5, 0.5], ["Ge", "1d", 0, 0, 0.5], ["Ge", "2g", 0, 0.5, 0.8749]], "relaxed_in": "r²SCAN", "before_relaxation": {"source": "a calculated one from the Alexandria database", "space_group": "P-4m2", "cell": {"a": 4.6, "c": 10.982}, "sites": [["Ba", "2g", 0, 0.5, 0.238], ["Zn", "1a", 0, 0, 0], ["Zn", "1b", 0.5, 0.5, 0], ["Zn", "2g", 0, 0.5, 0.6414], ["Sn", "1c", 0.5, 0.5, 0.5], ["Ge", "1d", 0, 0, 0.5], ["Ge", "2g", 0, 0.5, 0.876]]}}, "values": {"formation_energy_eV_per_atom": -0.441, "energy_above_hull_meV_per_atom": 10, "cohesive_energy_eV_per_atom": 2.93, "band_gap_eV": 0.0, "states_at_fermi_level_per_eV_per_atom": 0.18, "unenhanced_sommerfeld_coefficient_mJ_per_K2_per_mol_of_atoms": 0.43, "density_g_per_cm3": 6.44, "volume_Å3_per_atom": 22.52, "magnetic_order": "none", "formation_energy_with_spin_orbit_eV_per_atom": -0.442, "band_gap_with_spin_orbit_eV": 0.0, "states_at_fermi_level_with_spin_orbit_per_eV_per_atom": 0.19, "dimensions_of_bonding": 3, "is_polar": false, "nearest_neighbours_Å": {"Zn–Ge": 2.54, "Zn–Sn": 2.74, "Ba–Zn": 3.44}, "neighbours": {"Ba": "8 Zn (4 at 3.44 and 4 at 3.48 Å), 6 Ge (4 at 3.45 and 2 at 3.64 Å) and 2 Sn at 3.64 Å [1 more Ge at 3.93 Å]", "Zn1 and Zn2": "4 Ge at 2.65 Å, 4 Zn at 3.22 Å and 4 Ba at 3.44 Å", "Zn3": "3 Ge (1 at 2.54 and 2 at 2.74 Å), 2 Sn at 2.74 Å and 4 Ba at 3.48 Å", "Sn": "4 Zn at 2.74 Å, 4 Ge at 3.22 Å and 4 Ba at 3.64 Å [distorted cuboctahedron]", "Ge1": "4 Zn at 2.74 Å, 4 Sn at 3.22 Å and 4 Ba at 3.64 Å [distorted cuboctahedron]", "Ge2": "5 Zn (1 at 2.54 and 4 at 2.65 Å) and 4 Ba at 3.45 Å [1 more Ba at 3.93 Å]"}, "lowest_mixture_of_other_formulas": [{"formula": "BaZn2Ge2", "space_group": "I4/mmm", "share_of_atoms": 0.75, "formation_energy_eV_per_atom": -0.446, "structure_is_from": "the Materials Project"}, {"formula": "BaZn2Sn2", "space_group": "P4/nmm", "share_of_atoms": 0.25, "formation_energy_eV_per_atom": -0.467, "structure_is_from": "the Materials Project"}], "energy_above_that_mixture_meV_per_atom": 10}, "notes_on_the_results": {"notes": ["No lower state came from starting with parallel spins.", "Its electrons could fill whole bands, but these overlap the next by at least 0.81 eV."]}, "run_times": {"relaxation_and_ground_state": ["The learned potential PET-MAD, first guess at the structure, which DFT may not use (10 atoms): 10 s on 4 vCPUs (Intel Xeon).", "r²SCAN single point, 5 runs (10 atoms): from 10 s (144 k-points, light settings) to 25 s (384 k-points) on 4 vCPUs (AMD EPYC), summing to 87 s.", "r²SCAN relaxation (10 atoms, 192 k-points, 5 steps): 13 s on 16 vCPUs (AMD EPYC).", "r²SCAN single point with band energies (10 atoms, 196 k-points, bands at 121 k-points): 18 s on 16 vCPUs (AMD EPYC).", "r²SCAN single point with density of states (10 atoms, 147 k-points, 1,176-point k-mesh for the density of states): 14 s on 16 vCPUs (AMD EPYC).", "r²SCAN+SOC single point with density of states (10 atoms, 147 k-points, 1,176-point k-mesh for the density of states): 43 s on 16 vCPUs (AMD EPYC).", "Together these used 30 vCPU-minutes."]}}